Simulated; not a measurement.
{"formula": "La3MgRh", "space_group": "C2/m", "property": "electric field gradients and quadrupole couplings", "method": {"name": "r²SCAN", "program": "dft", "known_error": "In our tests on 74 crystals, 83 quadrupole couplings of various elements lay typically 10% from the measured ones, and within 25% four times in five, though small ones can be far off."}, "notes": ["The gradients are for atoms at rest. Vzz is the tensor's principal value of largest size. A coupling is the size of eQVzz/h, for the isotope's tabulated quadrupole moment Q (Stone, IAEA, INDC(NDS)-0833, 2021). A site's number counts its element's sites in the structure's order."], "caution": "Some of these results are doubtful; see the notes after them.", "structure": {"cell": {"a": 10.655, "b": 7.122, "c": 9.422, "beta": 122.74}, "sites": [["La", "4i", 0.0833, 0, 0.7561], ["La", "4i", 0.3079, 0, 0.2058], ["La", "4i", 0.2974, 0, 0.5841], ["Mg", "4g", 0, 0.2938, 0], ["Rh", "4h", 0, 0.2831, 0.5]], "relaxed_in": "r²SCAN", "starting_structure": "a calculated one from the Alexandria database"}, "values": {"sites": {"La1": {"Vzz_1e21_V_per_m2": 4.32, "asymmetry": 0.85, "Vzz_axis": "at 57° to its shortest bond (to Rh)", "isotope": "139La", "quadrupole_coupling_size_MHz": 21.5, "highest_NQR_line_MHz": 4.25}, "La2": {"Vzz_1e21_V_per_m2": 9.11, "asymmetry": 0.21, "Vzz_axis": "at 33° to its shortest bond (to Rh)", "isotope": "139La", "quadrupole_coupling_size_MHz": 45.4, "highest_NQR_line_MHz": 9.68}, "La3": {"Vzz_1e21_V_per_m2": 11.0, "asymmetry": 0.83, "Vzz_axis": "at 79° to its shortest bond (to Rh)", "isotope": "139La", "quadrupole_coupling_size_MHz": 54.7, "highest_NQR_line_MHz": 10.9}, "Mg": {"Vzz_1e21_V_per_m2": 0.38, "asymmetry": 0.95, "isotope": "25Mg", "quadrupole_coupling_size_MHz": 1.84, "highest_NQR_line_MHz": 0.49}, "Rh": {"Vzz_1e21_V_per_m2": 11.1, "asymmetry": 0.63}}}, "ground_state": {"method": "r²SCAN", "program": "dft", "energy_above_hull_meV_per_atom": 57, "magnetic_order": "none"}, "notes_on_the_results": {"notes": ["At Mg and Rh, a coarser mesh of k-points may change the gradient by up to a quarter, or by 0.04 × 10²¹ V/m² where it is small.", "Where the asymmetry is near 1, Vzz's sign and axis say little."]}, "run_times": {"this_property": ["r²SCAN single point with electric field gradients, 2 runs (10 atoms): 23 s (672 k-points) and 36 s (1,344 k-points) on 16 vCPUs (AMD EPYC)."]}}